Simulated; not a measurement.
{"formula": "C17H15BrO", "space_group": "C2", "property": "Bader charges", "method": {"name": "r²SCAN+rVV10, with Bader's analysis of the density", "program": "our DFT code", "known_error": "In our tests on over 100 crystals, our DFT code's and VASP's mean charges of an element differed by 0.01 e in the median, and by about 0.3 e at most, in perchlorates, where our DFT code's match a calculation with all the electrons."}, "notes": ["Sites are numbered by element in the order of the structure's list, and are given only where an element's atoms differ by 0.05 e or more.", "A Bader charge is not an oxidation state: in a salt it's usually smaller, and in an alloy it also counts how the atoms share the space.", "Our own script averages the atoms' charges, and gives any maximum of the density on a bond between two like atoms of a non-metal or metalloid to those atoms.", "The remaining notes are on the crystal's structure and ground state.", "In a crystal of molecules, the gap in r²SCAN+rVV10 was typically 35 to 45% narrower than by G₀W₀ in our tests."], "values": {"mean_charges_e": {"C": 0.03, "H": 0.05, "O": -1.22, "Br": -0.1}, "charges_of_unlike_sites_e": {"C1": -0.07, "C2": 0.02, "C3": -0.02, "C4": 1.07, "C5": 0.0, "C6": -0.04, "C7": -0.02, "C8": -0.04, "C9": -0.06, "C10": -0.02, "C11": -0.05, "C12": -0.13, "C13": -0.05, "C14": -0.04, "C15": -0.03, "C16": 0.0, "C17": 0.0, "H1": 0.03, "H2": 0.02, "H3": 0.06, "H4": 0.07, "H5": 0.06, "H6": 0.03, "H7": 0.02, "H8": 0.05, "H9": 0.04, "H10": 0.09, "H11": 0.08, "H12": 0.08, "H13": 0.06, "H14": 0.05, "H15": 0.06}, "mean_basin_volumes_Å3": {"C": 10.2, "H": 6.6, "O": 17.8, "Br": 35.6}}, "structure": {"cell": {"a": 18.609, "b": 5.952, "c": 11.969, "beta": 94.5}, "sites": [["C", "4c", 0.0073, 0, 0.1642], ["C", "4c", 0.0546, 0.7824, 0.1721], ["C", "4c", 0.0536, 0.7886, 0.3852], ["C", "4c", 0.0609, 0.1044, 0.2505], ["C", "4c", 0.0931, 0.8766, 0.2858], ["C", "4c", 0.0958, 0.5528, 0.014], ["C", "4c", 0.1, 0.753, 0.0751], ["C", "4c", 0.1351, 0.5224, 0.921], ["C", "4c", 0.146, 0.9216, 0.0415], ["C", "4c", 0.1728, 0.8601, 0.3128], ["C", "4c", 0.1804, 0.6921, 0.8882], ["C", "4c", 0.18, 0.3294, 0.6305], ["C", "4c", 0.1861, 0.8912, 0.9494], ["C", "4c", 0.2094, 0.0319, 0.3733], ["C", "4c", 0.2111, 0.6696, 0.2843], ["C", "4c", 0.2168, 0.518, 0.5979], ["C", "4c", 0.2152, 0.1534, 0.6876], ["H", "4c", 0.0003, 0.0864, 0.0838], ["H", "4c", -0.0049, 0.8015, 0.369], ["H", "4c", 0.0244, 0.6295, 0.1851], ["H", "4c", 0.0457, 0.9751, 0.8045], ["H", "4c", 0.0674, 0.6124, 0.3991], ["H", "4c", 0.0612, 0.4199, 0.0407], ["H", "4c", 0.0698, 0.8851, 0.4605], ["H", "4c", 0.1308, 0.3658, 0.8746], ["H", "4c", 0.1515, 0.0785, 0.0878], ["H", "4c", 0.1802, 0.1792, 0.3975], ["H", "4c", 0.1831, 0.5323, 0.2403], ["H", "4c", 0.1889, 0.6526, 0.5514], ["H", "4c", 0.1854, 0.0062, 0.7105], ["H", "4c", 0.2119, 0.6666, 0.8168], ["H", "4c", 0.2221, 0.0234, 0.9261], ["O", "4c", 0.0776, 0.2956, 0.273], ["Br", "4c", 0.0783, 0.3125, 0.5996]], "relaxed_in": "r²SCAN+rVV10", "starting_structure": "a measured one from the Crystallography Open Database"}, "ground_state": {"method": "r²SCAN+rVV10", "program": "our DFT code", "energy_above_hull_meV_per_atom": 193, "magnetic_order": "none"}, "notes_on_the_results": {"notes": ["The remaining notes are on the crystal's structure and ground state.", "Its volume ends 5% smaller than in the measured structure from which it began. The calculation leaves out thermal and zero-point expansion."]}, "run_times": {"this_property": ["Our DFT code, r²SCAN+rVV10 single point with Bader charges (68 atoms, 80 k-points): 70 s on 16 vCPUs (Intel Xeon)."]}}